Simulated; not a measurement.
{"formula": "Ni8GaAs2", "space_group": "C2/m", "property": "relaxed structure and formation energy", "method": {"name": "r²SCAN", "program": "dft", "known_error": "On alloys and other crystals with few anions or none in our tests, it missed measured formation enthalpies by 0.05 eV per atom and volumes by 1.5% on average. Its competing phases and elements may have used any of our builds. Put on one zero, their energies agreed within 0.13 meV per atom in nine of ten, but about one magnetic run in fifty ended in another state."}, "notes": ["A learned potential took the relaxation's first steps, and DFT finished it. No distortion of lower symmetry was looked for, except any that an order of spins or orbitals brings, so the crystal may be unstable against one.", "The hull is built from a list of measured and predicted phases of these elements, in the same method. Most of those were relaxed by a learned potential and then loosely by DFT, which in a few left the potential's cell as it was.", "In our tests the cohesive energies of 22 transition metals missed by 0.4 eV per atom on average, and a compound carries its elements' errors in proportion.", "The states at the Fermi level are averaged over about 0.1 eV.", "A label such as Ni1 counts that element's sites, in the structure's order."], "structure": {"cell": {"a": 13.255, "b": 3.629, "c": 5.715, "beta": 112.04}, "sites": [["Ni", "4i", 0.087, 0, 0.4619], ["Ni", "4i", 0.1748, 0, 0.9333], ["Ni", "4i", 0.3422, 0, 0.7636], ["Ni", "4i", 0.4651, 0, 0.2528], ["Ga", "2a", 0, 0, 0], ["As", "4i", 0.3059, 0, 0.3278]], "relaxed_in": "r²SCAN", "before_relaxation": {"source": "a calculated one from the Alexandria database", "space_group": "C2/m", "cell": {"a": 13.311, "b": 3.679, "c": 5.782, "beta": 111.6}, "sites": [["Ni", "4i", 0.0884, 0, 0.4618], ["Ni", "4i", 0.175, 0, 0.9319], ["Ni", "4i", 0.3412, 0, 0.7655], ["Ni", "4i", 0.4653, 0, 0.2535], ["Ga", "2a", 0, 0, 0], ["As", "4i", 0.3043, 0, 0.3288]]}}, "values": {"formation_energy_eV_per_atom": -0.199, "energy_above_hull_meV_per_atom": 51, "cohesive_energy_eV_per_atom": 4.36, "band_gap_eV": 0.0, "states_at_fermi_level_per_eV_per_atom": 0.68, "unenhanced_sommerfeld_coefficient_mJ_per_K2_per_mol_of_atoms": 1.6, "density_g_per_cm3": 8.98, "volume_Å3_per_atom": 11.58, "magnetic_order": "none", "dimensions_of_bonding": 3, "is_polar": false, "nearest_neighbours_Å": {"Ni–As": 2.27, "Ni–Ga": 2.45}, "neighbours": {"Ni1": "2 As at 2.34 Å, 8 Ni at 2.43 to 2.70 Å and 1 Ga at 2.45 Å", "Ni2": "3 As (1 at 2.27 and 2 at 2.42 Å), 1 Ga at 2.48 Å and 8 Ni at 2.50 to 2.74 Å", "Ni3": "3 As (1 at 2.35 and 2 at 2.58 Å), 7 Ni at 2.58 to 2.74 Å and 2 Ga at 2.72 Å", "Ni4": "1 As at 2.31 Å, 9 Ni at 2.43 to 2.70 Å and 2 Ga at 2.47 Å [1 more As at 3.08 Å]", "Ga": "12 Ni at 2.45 to 2.72 Å [cuboctahedron]", "As": "9 Ni at 2.27 to 2.58 Å"}, "shortest_distances_of_other_pairs_Å": {"Ga–Ga": 3.63}, "lowest_mixture_of_other_formulas": [{"formula": "Ni5GaAs", "space_group": "P4/mmm", "share_of_atoms": 0.636, "formation_energy_eV_per_atom": -0.284, "structure_is_by_analogy": true}, {"formula": "Ni12As5", "space_group": "I4/m", "share_of_atoms": 0.309, "formation_energy_eV_per_atom": -0.224, "structure_is_by_analogy": true}, {"formula": "Ni", "share_of_atoms": 0.054}], "energy_above_that_mixture_meV_per_atom": 51}, "notes_on_the_results": {"notes": ["Through its 2 As, Ni1 shares edges with 2 Ni, and corners with 12 Ni (Ni–As–Ni 67 to 157°). Through their 3 As, Ni2 and Ni3 each share edges with 4 Ni, and corners with 16 Ni (Ni–As–Ni 64 to 157°). Through its 1 As, Ni4 shares corners with 8 Ni (Ni–As–Ni 65 to 130°). That count leaves out Ga.", "The formation energy is relative to ferromagnetic fcc Ni, α-Ga and black As (not its usual form).", "Another structure of this formula, one from Alexandria in space group Immm, lies 16 meV per atom below the crystal. That structure has a formation energy of −0.214 eV per atom and 11.6 Å³ per atom, and is listed with 11 atoms in its primitive cell. On its own mesh of k-points, that structure's gap is zero in r²SCAN.", "No lower state came from starting with parallel or opposed spins."]}, "run_times": {"relaxation_and_ground_state": ["The learned potential PET-OMat, first guess at the structure, which DFT may not use (11 atoms): 8 s on 4 vCPUs (AMD EPYC).", "r²SCAN single point, 4 runs (11 atoms): from 23 s (240 k-points, light settings) to 30 s (80 k-points, spin-polarised) on 4 vCPUs (Intel Xeon), summing to 1.7 min.", "r²SCAN single point, 9 runs: from 11 s (11 atoms, 240 k-points, spin-polarised, light settings) to 46 s (22 atoms, 135 k-points, spin-polarised, light settings) on 16 vCPUs (Intel Xeon), summing to 3.4 min.", "r²SCAN relaxation (11 atoms, 320 k-points, 6 steps): 33 s on 16 vCPUs (Intel Xeon).", "r²SCAN single point with band energies (11 atoms, 384 k-points, bands at 483 k-points): 26 s on 16 vCPUs (Intel Xeon).", "Together these used 77 vCPU-minutes."]}}